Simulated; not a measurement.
{"property": "formation energy and charge levels of a defect in a 2D semiconductor or insulator", "host": "monolayer MoTe₂ (2H)", "formula": "MoTe2", "defect": "O on a site of Te beside a vacancy on a site of Te across the layer", "symbol": "O_Te–v_Te(across)", "series": ["Atoms on a site of Te, beside a vacancy on a site of Te across the layer, in monolayer MoTe₂, with what is put in changing", "Monolayers with O on the site of an anion beside a vacancy on the site of an anion across the layer, with the host changing"], "method": "Plane-wave PAW DFT in our DFT code, on a free-standing monolayer that repeats only in its plane, with no symmetry and no vibrations. r²SCAN+rVV10 made 76 rough relaxations in a cell of 36 sites at one k-point, from different sites, remade bonds, random moves and net spins, and from the lowest neutral shapes among 120 relaxations in the learned potential PET-MAD and in another. r²SCAN+rVV10 relaxed the lowest few at each charge in the main cell of 108 sites at Γ, and HSE06, which has no dispersion here, relaxed the lowest few of those, and each charge's shape at the next. r²SCAN+rVV10 also tried HSE06's lowest. rev-vdW-DF2 relaxed only r²SCAN+rVV10's lowest, or failing that HSE06's. Each of these three functionals has its own lattice, which is held. Forces were brought under 0.025 eV/Å. The charges from −2 to +2 were tried. The screened hybrid is a single point on HSE06's structure. It is r²SCAN with a share of exact exchange that follows the sheet's calculated screening, from 5% at short range to 100% at long range. Spin–orbit coupling is only in the values that name it, which are single points with any moment along the normal. Each listed charge's lowest state in the main cell was tested by our DFT code's search for lower electronic states. A charged cell is corrected to a lone defect by our own form of the dielectric-slab correction (after Komsa and others, Phys. Rev. X 4, 031044), with r²SCAN+rVV10's static polarisabilities and the far atoms' potentials.", "lab_check_and_known_error": "This kind missed its lab check for levels, sites and ionisation energies, and passed it for the type of doping. The levels were measured by tunnelling in Mo and W dichalcogenides on substrates, while these sheets are free, and are themselves uncertain by 0.1 to 0.35 eV. With spin–orbit shifts added, HSE06's one-electron levels missed 21 measured depths by 0.30 eV on average (14% of the gap, against a mark of 10%), mostly by being shallower, and ordered 87% of clearly different pairs rightly. Its charge transition levels missed 12 by 0.29 eV (15%), the screened hybrid's by 0.27 (14%), and both ordered only 55% rightly. HSE06 had the measured type of doping in 24 of 26 cases, and the site, shape or spin in 10 of 14, some of them measured on thicker crystals, and two hosts' ionisation energies missed by 3% on average. Before doubtful measurements were set aside those were 25 of 29, 10 of 15 and, for three hosts, 6%. No formation energy was checked against a measurement. In r²SCAN+rVV10, and mostly in Mo and W dichalcogenides, a cell about twice as large moved formation energies and levels by 0.02 eV on average (under 1% of the mean energy or gap), though a shallow carrier's can move by 0.2. In that functional VASP repeated 49 formation energies to 0.02 eV on average (0.7% of their mean size), and 99 levels to under 0.01 eV (0.3% of the gap). In 59 cases from across this kind, a search with three times the starts found an HSE06 state that was over 0.1 eV lower (4% of a typical gap) at 10 of 195 charges, by up to 0.85 eV, though at none in a Mo or W dichalcogenide.", "definitions": "A defect counts as named while its guests stay near their sites and no other atom leaves its own by most of a bond. Other defects of the same atoms, such as swaps, weren't searched in full. Charge transition levels are thermodynamic, between the lowest shapes and spins found at each charge, and include the weakly screened energy of charging a sheet in vacuum. Of the band gaps, only the screened hybrid's and G₀W₀'s have that energy too, so a level just beyond another method's edge (a negative depth) can be inside a free sheet's gap. The screened hybrid's depths can be a few tenths of an eV too large, as its gap is mostly wider than G₀W₀'s and lacks spin–orbit coupling. A substrate or a dielectric would narrow the gap, and make donors and acceptors shallower. A carrier spreads over the cell if its mean weight on the outer half of the atoms is over 60% of that on all. A charge that is only such a carrier isn't counted, and a method that doesn't hold a charge has no value for its levels. A defect that is positive at mid-gap acts as a donor, and one that is negative as an acceptor, while a neutral one may still be a deep trap. There two charges are given where a level lies within 0.1 eV, and a neutral defect's spread carrier counts as given up. The screening length is 2π times the in-plane polarisability. One-electron levels are Kohn–Sham eigenvalues above that method's valence band, aligned by the far atoms with no charge correction. They're among the ten bands on either side of the last filled one, less those that spread over the cell. Without spin or spin–orbit coupling each holds two electrons. HSE06's solid reservoirs have r²SCAN+rVV10's cells, which are scaled to its own minimum unless they hold layers, chains or molecules. In a limit that is rich in one of the host's elements, the monolayer sets the other's, and no further compound is considered. A method in which the monolayer is unstable against its elements has no such limits. Heights count from the bent sheet, and nearest atoms are in Å from the defect's middle, with z along the normal. Moments are Hirshfeld's. A small v is a vacancy.", "notes": ["O_Te–v_Te(across)(-1) has opposed moments in HSE06, which favours them, so it may be a broken-symmetry stand-in for the true spin state. Its largest moment is 0.8 μB there, and 0.6 in r²SCAN+rVV10.", "In HSE06 the level to the charge -2 lies well inside the conduction band, and isn't listed.", "In HSE06 and the screened hybrid the charge +1 is stable over less than 0.15 eV, which is within the method's error."], "host_values": {"lattice_constants_Å": {"HSE06": [3.512], "r²SCAN+rVV10": [3.54], "rev-vdW-DF2": [3.538]}, "bonds_in_HSE06_Å": {"Mo–Te": [2.7]}, "band_gap_eV": {"HSE06": 1.57, "screened hybrid": 1.9, "r²SCAN+rVV10": 1.17, "rev-vdW-DF2": 1.11, "r²SCAN+rVV10 with spin–orbit coupling": 1.04, "G₀W₀ from r²SCAN, on HSE06's structure": 1.67}, "valence_band_from_the_vacuum_eV": {"HSE06": -5.22, "screened hybrid": -5.4, "r²SCAN+rVV10": -5.08, "rev-vdW-DF2": -5.08, "r²SCAN+rVV10 with spin–orbit coupling": -4.95}, "static_screening_length_in_r²SCAN+rVV10_Å": 67.6, "carriers_trapped_by_the_perfect_sheet": {"about": "In the same cells and methods, the sheet with no defect was searched for a pair of holes or of electrons that traps itself, from joined atoms and broken bonds, and in HSE06 for a single carrier, from a few distortions. A positive depth means that they are lower trapped than in the band, and a negative one that the state is metastable. No barrier to trapping was calculated, and none of this was checked against a measurement.", "states": [{"carriers": "an electron", "structure_in_HSE06": "No bond is made or broken. The largest moment is 0.78 μB, on Mo.", "transition": "(0/-1)", "below_the_conduction_band_eV": {"HSE06": -0.06, "screened hybrid": 0.02}}, {"carriers": "two electrons", "structure_in_HSE06": "No bond is made or broken. The largest moment is 0.80 μB, on Mo.", "transition": "(0/-2)", "below_the_conduction_band_eV": {"HSE06": -0.33, "screened hybrid": -0.24}}]}, "formation_energy_eV_per_formula_unit": {"HSE06": -1.0, "r²SCAN+rVV10": -0.66, "rev-vdW-DF2": -0.53}}, "formation_energy_when_neutral_eV": {"from O₂ gas and solid Te (P3_121)": {"HSE06": 0.66, "r²SCAN+rVV10": 0.2, "rev-vdW-DF2": -0.06}, "on the two limits": "They are lower bounds, since a guest's own compounds with the host's elements may form first, which can raise them by several eV.", "Mo-rich, with O from O₂ gas": {"HSE06": -0.34, "r²SCAN+rVV10": -0.46, "rev-vdW-DF2": -0.59}, "Te-rich, with O from O₂ gas": {"HSE06": 0.66, "r²SCAN+rVV10": 0.2, "rev-vdW-DF2": -0.06}}, "energy_to_part_it_into_its_two_neutral_defects_eV": {"HSE06": 0.57, "r²SCAN+rVV10": 0.54, "rev-vdW-DF2": 0.51}, "charge_with_the_Fermi_level_at_mid_gap": {"HSE06": "0", "screened hybrid": "0", "r²SCAN+rVV10": "0", "rev-vdW-DF2": "0"}, "charges_stable_within_the_gap": {"HSE06": [1, 0, -1], "screened hybrid": [1, 0, -1]}, "charge_transition_levels": [{"transition": "(+2/+1)", "from_the_vacuum_eV": {"HSE06": -5.52, "screened hybrid": -5.47, "r²SCAN+rVV10": -5.51, "rev-vdW-DF2": -5.59, "r²SCAN+rVV10 with spin–orbit coupling": -5.5}, "above_the_valence_band_eV": {"HSE06": -0.3, "screened hybrid": -0.07, "r²SCAN+rVV10": -0.44, "rev-vdW-DF2": -0.51, "r²SCAN+rVV10 with spin–orbit coupling": -0.56}, "below_the_conduction_band_eV": {"HSE06": 1.87, "screened hybrid": 1.97, "r²SCAN+rVV10": 1.61, "rev-vdW-DF2": 1.62, "r²SCAN+rVV10 with spin–orbit coupling": 1.59}}, {"transition": "(+1/0)", "from_the_vacuum_eV": {"HSE06": -5.17, "screened hybrid": -5.28, "r²SCAN+rVV10": -5.21, "rev-vdW-DF2": -5.27, "r²SCAN+rVV10 with spin–orbit coupling": -5.19}, "above_the_valence_band_eV": {"HSE06": 0.05, "screened hybrid": 0.12, "r²SCAN+rVV10": -0.13, "rev-vdW-DF2": -0.19, "r²SCAN+rVV10 with spin–orbit coupling": -0.25}, "below_the_conduction_band_eV": {"HSE06": 1.52, "screened hybrid": 1.78, "r²SCAN+rVV10": 1.3, "rev-vdW-DF2": 1.3, "r²SCAN+rVV10 with spin–orbit coupling": 1.28}}, {"transition": "(0/-1)", "from_the_vacuum_eV": {"HSE06": -4.03, "screened hybrid": -3.98, "r²SCAN+rVV10": -4.01, "rev-vdW-DF2": -3.96, "r²SCAN+rVV10 with spin–orbit coupling": -3.99}, "above_the_valence_band_eV": {"HSE06": 1.18, "screened hybrid": 1.42, "r²SCAN+rVV10": 1.07, "rev-vdW-DF2": 1.12, "r²SCAN+rVV10 with spin–orbit coupling": 0.96}, "below_the_conduction_band_eV": {"HSE06": 0.39, "screened hybrid": 0.48, "r²SCAN+rVV10": 0.1, "rev-vdW-DF2": -0.02, "r²SCAN+rVV10 with spin–orbit coupling": 0.08}}], "agreement_of_the_methods": "HSE06, r²SCAN+rVV10 and rev-vdW-DF2 disagree on the sign of the formation energy from the elements, and span 0.72 eV, or 109% of the largest. HSE06, screened hybrid, r²SCAN+rVV10 and rev-vdW-DF2 agree on its charge at mid-gap. From the vacuum, the 4 functionals' (+2/+1) levels span 0.12 eV, or 8% of HSE06's gap. From the vacuum, the 4 functionals' (+1/0) levels span 0.11 eV, or 7% of HSE06's gap. From the vacuum, the 4 functionals' (0/-1) levels span 0.07 eV, or 4% of HSE06's gap.", "states": [{"charge": 2, "method": "HSE06", "net_spin_μB": 0, "structure": "One O lies 1.44 Å inwards from a site of Te, with 3 Mo at 1.96 Å. A site of Te is empty, and around it Mo–Mo is 3.34 Å, against 3.51 Å in the perfect sheet. The two sites are 3.58 Å apart, one above the other.", "Bader_charges_e": ["O -1.21"], "one_electron_levels_in_the_gap_eV": {"HSE06": ["0.95 (×2): empty, 67% on Mo, 30% on Te", "1.23 (×2): empty, 74% on Mo, 23% on Te", "1.31: empty, 59% on Mo, 28% on Te, 13% on O"], "r²SCAN+rVV10 with spin–orbit coupling": ["0.42 (×4): empty", "0.67 (×2): empty", "0.78 (×4): empty"]}, "charge_correction_eV": 2.56, "nearest_atoms": ["O 0.00 0.00 0.35", "Mo 0.00 -1.93 -0.02", "Mo 1.67 0.97 -0.02", "Mo -1.67 0.97 -0.02", "Te -1.76 2.96 1.78", "Te 1.68 -3.00 1.78", "Te 1.76 2.96 1.78", "Te 3.44 0.04 1.78", "Te -1.69 -3.00 1.78", "Te -3.44 0.04 1.78", "Te 1.70 -3.00 -1.80", "Te 3.45 0.03 -1.80", "Te 1.75 2.97 -1.80", "Te -1.75 2.97 -1.79", "Te -1.70 -3.00 -1.80", "Te -3.45 0.03 -1.79", "Mo 3.42 -1.98 0.00", "Mo 0.00 3.95 0.00", "Mo -3.42 -1.98 0.00"]}, {"charge": 1, "method": "HSE06", "net_spin_μB": 1, "structure": "One O lies 1.47 Å inwards and 0.08 Å sideways from a site of Te, with 3 Mo at 1.94 (×2) and 2.06 Å. A site of Te is empty, and around it Mo–Mo is 3.25 and 3.46 (×2) Å, against 3.51 Å in the perfect sheet. The two sites are 3.58 Å apart, one above the other.", "largest_moments_μB": ["Mo 1.29", "Mo -0.17", "Mo -0.17", "Mo -0.07", "Mo -0.07"], "Bader_charges_e": ["O -1.20"], "one_electron_levels_in_the_gap_eV": {"HSE06": ["1.11: up, empty, 71% on Mo, 27% on Te", "1.18: up, empty, 71% on Mo, 25% on Te", "1.33: up, empty, 71% on Mo, 25% on Te", "1.52: up, empty, 71% on Mo, 22% on Te, 7% on O", "1.12: down, empty, 72% on Mo, 25% on Te", "1.29 (×2): down, empty, 68% on Mo, 28% on Te"], "r²SCAN+rVV10 with spin–orbit coupling": ["0.33: empty", "0.57 (×2): empty", "0.72: empty", "0.76: empty"]}, "charge_correction_eV": 0.65, "nearest_atoms": ["O 0.05 0.03 0.32", "Mo -0.03 -1.89 0.00", "Mo -1.65 0.92 0.00", "Mo 1.81 1.04 0.01", "Te -1.76 2.93 -1.78", "Te 1.66 -2.99 -1.78", "Te 1.67 -2.99 1.77", "Te -1.76 2.94 1.77", "Te -3.46 0.03 1.78", "Te -1.71 -3.01 1.78", "Te -3.46 0.01 -1.77", "Te -1.72 -3.00 -1.77", "Te 3.45 0.00 -1.84", "Te 1.73 2.99 -1.84", "Te 3.45 -0.01 1.85", "Te 1.72 3.00 1.85", "Mo 3.41 -1.98 0.00", "Mo -0.01 3.95 0.00", "Mo -3.47 -2.01 0.01"], "next_states_found": [{"higher_by_eV": {"HSE06": 0.04}, "net_spin_μB": 1, "structure": "One O lies 0.93 Å inwards from a site of Te, with 3 Mo at 1.99 Å. A site of Te is empty, and around it Mo–Mo is 3.11 Å, against 3.51 Å in the perfect sheet. The two sites are 3.58 Å apart, one above the other. Of the host's atoms, these have drawn together: Mo–Mo from 3.51 to 3.11 Å (×3)."}]}, {"charge": 0, "method": "HSE06", "net_spin_μB": 0, "structure": "One O lies 0.68 Å inwards from a site of Te, with 3 Mo at 2.02 Å. A site of Te is empty, and around it Mo–Mo is 2.91 Å, against 3.51 Å in the perfect sheet. The two sites are 3.58 Å apart, one above the other. Of the host's atoms, these have drawn together: Mo–Mo from 3.51 to 2.91 Å (×3).", "Bader_charges_e": ["O -1.11"], "one_electron_levels_in_the_gap_eV": {"HSE06": ["1.41 (×2): empty, 67% on Mo, 32% on Te"], "r²SCAN+rVV10 with spin–orbit coupling": ["0.90 (×4): empty"]}, "nearest_atoms": ["O 0.00 0.00 1.11", "Mo 0.00 -1.68 -0.01", "Mo 1.45 0.84 -0.01", "Mo -1.45 0.84 -0.01", "Te 3.35 0.01 -1.77", "Te 1.67 -2.91 -1.77", "Te -3.35 0.01 -1.77", "Te -1.69 2.90 -1.77", "Te -1.67 -2.91 -1.77", "Te 1.69 2.90 -1.77", "Te -1.71 2.90 1.78", "Te 1.65 -2.93 1.78", "Te 3.36 0.03 1.78", "Te 1.71 2.89 1.78", "Te -3.36 0.03 1.78", "Te -1.65 -2.93 1.78", "Mo 0.00 3.98 0.02", "Mo 3.45 -1.99 0.02", "Mo -3.45 -1.99 0.02"], "next_states_found": [{"higher_by_eV": {"HSE06": 0.3}, "net_spin_μB": 2, "structure": "One O lies 0.98 Å inwards from a site of Te, with 3 Mo at 1.97 and 2.01 (×2) Å. A site of Te is empty, and around it Mo–Mo is 3.12 (×2) and 3.28 Å, against 3.51 Å in the perfect sheet. The two sites are 3.58 Å apart, one above the other. Of the host's atoms, these have drawn together: Mo–Mo from 3.51 to 3.11 Å and Mo–Mo from 3.51 to 3.12 Å."}]}, {"charge": -1, "method": "HSE06", "net_spin_μB": 1, "structure": "One O lies 0.72 Å inwards from a site of Te, with 3 Mo at 2.02 Å. A site of Te is empty, and around it Mo–Mo is 2.92 (×2) and 3.09 Å, against 3.51 Å in the perfect sheet. The two sites are 3.58 Å apart, one above the other. Of the host's atoms, these have drawn together: Mo–Mo from 3.51 to 2.91 Å, Mo–Mo from 3.51 to 2.92 Å and Mo–Mo from 3.51 to 3.09 Å.", "largest_moments_μB": ["Mo 0.79", "Mo 0.78", "Mo -0.45", "Mo -0.26", "Mo -0.05", "Mo -0.05"], "Bader_charges_e": ["O -1.14"], "one_electron_levels_in_the_gap_eV": {"HSE06": ["0.46: up, filled, 65% on Mo, 34% on Te", "0.15: down, filled, 57% on Mo, 32% on Te, 10% on O"], "r²SCAN+rVV10 with spin–orbit coupling": ["0.07: filled", "0.52: filled"]}, "charge_correction_eV": 0.66, "nearest_atoms": ["O 0.00 0.01 1.08", "Mo 0.00 -1.67 -0.03", "Mo -1.54 0.80 0.04", "Mo 1.54 0.80 0.03", "Te 1.70 2.87 -1.74", "Te -1.70 2.87 -1.74", "Te 1.68 -2.91 -1.77", "Te -1.68 -2.91 -1.77", "Te 1.66 -2.93 1.77", "Te -1.66 -2.93 1.77", "Te -1.71 2.91 1.80", "Te 1.71 2.91 1.80", "Te -3.39 -0.02 -1.78", "Te 3.39 -0.02 -1.78", "Te 3.41 0.00 1.81", "Te -3.41 0.00 1.81", "Mo 0.00 4.00 0.01", "Mo 3.48 -2.02 0.01", "Mo -3.48 -2.02 0.01"], "next_states_found": [{"higher_by_eV": {"HSE06": 0.23}, "net_spin_μB": 3, "structure": "One O lies 1.79 Å inwards and 0.10 Å sideways from a site of Te, with 3 Mo at 1.88, 2.07 and 2.09 Å. A site of Te is empty, and around it Mo–Mo is 3.37, 3.46 and 3.59 Å, against 3.51 Å in the perfect sheet. The two sites are 3.58 Å apart, one above the other. Its moments are opposed (a broken-symmetry state), so this isn't a true gap between multiplets."}, {"higher_by_eV": {"HSE06": 0.28}, "net_spin_μB": 1, "structure": "One O lies 1.79 Å inwards and 0.12 Å sideways from a site of Te, with 3 Mo at 1.89, 2.07 and 2.09 Å. A site of Te is empty, and around it Mo–Mo is 3.34, 3.50 and 3.60 Å, against 3.51 Å in the perfect sheet. The two sites are 3.58 Å apart, one above the other. Its moments are opposed (a broken-symmetry state), so this isn't a true gap between multiplets."}]}], "lowest_neutral_shapes_of_the_search": [{"method": "r²SCAN+rVV10, roughly, in the small cell", "above_the_lowest_eV": 0.0, "net_spin_μB": 0, "structure": "One O lies 0.69 Å inwards from a site of Te, with 3 Mo at 2.03 Å. A site of Te is empty, and around it Mo–Mo is 2.95 Å, against 3.54 Å in the perfect sheet. The two sites are 3.58 Å apart, one above the other. Of the host's atoms, these have drawn together: Mo–Mo from 3.54 to 2.94 Å and Mo–Mo from 3.54 to 2.95 Å (×2)."}, {"method": "r²SCAN+rVV10, roughly, in the small cell", "above_the_lowest_eV": 0.23, "net_spin_μB": 2, "structure": "One O lies 0.97 Å inwards from a site of Te, with 3 Mo at 1.99, 2.02 and 2.04 Å. A site of Te is empty, and around it Mo–Mo is 3.07, 3.18 and 3.31 Å, against 3.54 Å in the perfect sheet. The two sites are 3.58 Å apart, one above the other. Of the host's atoms, these have drawn together: Mo–Mo from 3.54 to 3.07 Å and Mo–Mo from 3.54 to 3.18 Å."}], "run_times": ["r²SCAN+rVV10 single point in our DFT code (36 atoms): 14 s on 4 vCPUs (AMD EPYC).", "r²SCAN+rVV10 rough relaxations of the search, up to eight in turn, in our DFT code, 19 runs (35 atoms): 37 to 1,287 s each on 4 vCPUs (AMD EPYC, Intel Xeon).", "relaxations with a learned potential, and not DFT (35 atoms): 3 s on one shared H100.", "relaxations with the learned potential PET-MAD, and not DFT (35 atoms): 86 s on 16 vCPUs (AMD EPYC).", "r²SCAN+rVV10 single point in our DFT code, 7 runs (107 to 108 atoms): 46 to 167 s each on 16 vCPUs (AMD EPYC, Intel Xeon).", "r²SCAN+rVV10 relaxation in our DFT code, 12 runs (107 atoms): 127 to 1,228 s each on 16 vCPUs (AMD EPYC, AMD EPYC 9755, Intel Xeon).", "HSE06 single point in our DFT code (108 atoms): 408 s on 16 vCPUs (AMD EPYC).", "HSE06 relaxation in our DFT code, 18 runs (107 atoms): 17 to 59 s each on one H100.", "HSE06 search for a lower electronic state in our DFT code, 7 runs (107 atoms): 78 to 238 s each on one H100.", "r²SCAN+rVV10 search for a lower electronic state in our DFT code, 6 runs (107 atoms): 507 to 1,265 s each on 16 vCPUs (AMD EPYC, Intel Xeon).", "screened hybrid single point in our DFT code (108 atoms): 43 s on one H200.", "screened hybrid single point with a search for a lower electronic state in our DFT code, 5 runs (107 atoms): 68 to 252 s each on one H100.", "rev-vdW-DF2 single point in our DFT code (108 atoms): 52 s on 16 vCPUs (AMD EPYC).", "rev-vdW-DF2 relaxation with a search for a lower electronic state in our DFT code, 5 runs (107 atoms): 123 to 1,014 s each on 16 vCPUs (AMD EPYC, Intel Xeon).", "r²SCAN+rVV10 spin–orbit single point in our DFT code (108 atoms): 17 s on one H100.", "r²SCAN+rVV10 spin–orbit single point with a search for a lower electronic state in our DFT code, 5 runs (107 atoms): 26 to 71 s each on one H100.", "r²SCAN+rVV10 search for a lower electronic state in our DFT code, in which at least one calculation stopped for want of memory (107 atoms): 568 s on 16 vCPUs (Intel Xeon).", "r²SCAN+rVV10 search for a lower electronic state in our DFT code (107 atoms): 70 s on one H100."]}